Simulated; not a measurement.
{"formula": "GdIrBN", "space_group": "P4/nmm", "property": "Bader charges", "method": {"name": "r²SCAN, with Bader's analysis of the density", "program": "our DFT code", "known_error": "In our tests on over 100 crystals, our DFT code's and VASP's mean charges of an element differed by 0.01 e in the median, and by about 0.3 e at most, in perchlorates, where our DFT code's match a calculation with all the electrons."}, "notes": ["A Bader charge is not an oxidation state: in a salt it's usually smaller, and in an alloy it also counts how the atoms share the space.", "Our own script averages the atoms' charges, and gives any maximum of the density on a bond between two like atoms of a non-metal or metalloid to those atoms.", "Electrons between the atoms, as in an electride, count as an atom's unless the density has a maximum there.", "The values leave out spin–orbit coupling.", "The remaining notes are on the crystal's structure and ground state.", "r²SCAN can choose the wrong magnetic order in a metal."], "caution": "The crystal's structure or ground state is in some doubt; see the notes after the results.", "values": {"mean_charges_e": {"Gd": 1.86, "Ir": -0.7, "B": 0.85, "N": -2.02}, "mean_basin_volumes_Å3": {"Gd": 15.3, "Ir": 17.3, "B": 4.9, "N": 15.1}}, "structure": {"origin_choice": 2, "cell": {"a": 3.75, "c": 7.486}, "sites": [["Gd", "2c", 0.25, 0.25, 0.3365], ["Ir", "2a", 0.75, 0.25, 0], ["B", "2c", 0.25, 0.25, 0.8464], ["N", "2c", 0.25, 0.25, 0.6461]], "relaxed_in": "r²SCAN", "starting_structure": "a calculated one from the Open Quantum Materials Database"}, "ground_state": {"method": "r²SCAN", "program": "our DFT code", "energy_above_hull_meV_per_atom": 0, "magnetic_order": "antiferromagnetic", "kind_of_order_is_decided_in_this_method": false}, "notes_on_the_results": {"notes": ["The remaining notes are on the crystal's structure and ground state.", "The magnetic order is undecided, since the lowest states are too close to rank with confidence."]}, "run_times": {"this_property": ["Our DFT code, r²SCAN single point with Bader charges (16 atoms, 484 k-points, spin-polarised): 15 s on 16 vCPUs (AMD EPYC)."]}}